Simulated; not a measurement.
{"formula": "Nd2CuO4", "space_group": "Cmce", "property": "orbital make-up of the electronic states", "method": {"name": "r²SCAN+U (U = 3 eV on Cu), with Löwdin's projections of the states", "program": "our DFT code", "known_error": "In our tests on eleven compounds of Cr to Ni, VASP's U, which acts on other orbitals than our DFT code's, gave the d states 1 to 9 points more of the valence edge, in one made the lowest empty state another band's, and moved the d states' centre up by up to 0.4 eV and the anion's p down by up to 0.6 in the five where those were compared, while another choice of orbitals often changes a share by 10 to 60% of itself."}, "notes": ["Our DFT code projects the states on free atoms' orbitals, made orthogonal by Löwdin's method, and our own script averages over energy, so counts and shares are approximate.", "A shell's centre is the mean energy of the middle 80% of its filled states, over all its element's atoms, and its marks are the means around their 10% and 90% points. Its count includes its share of the bonds, so a formally empty shell has one too.", "What a shell has below the lowest energy that is counted, as in the 2s bands of N, O and F, is left out, so its count can be short.", "Energies are from the valence-band top, and states are counted down to −12 eV. A shell may have gaps between its marks, so its centre is a mean and needn't be a level. Weight in a distant band can pull a mark far out, and the centre too.", "The U lowers the filled states of the shell that it acts on and raises the empty ones, so these figures depend on its size.", "The shares of the highest filled and the lowest empty state are means over any states that are degenerate with them. Those within 0.3 eV can differ, since a flatter band nearby can outweigh that state.", "The rest of the states lies in shells that aren't named, such as most elements' outer s, or in no orbital, as between the atoms. Most metals' empty p shells aren't projected on, so their neighbours' counts and shares take in part of that weight.", "The d shell of Nd is wide enough to take in part of the neighbours' states, so its weight in the filled states can be too high.", "The remaining notes are on the crystal's structure and ground state.", "A real form can lie above another if it is made at high pressure or temperature. DFT can also misrank two forms, as r²SCAN puts rutile above anatase, and hcp Co above bcc.", "Nd is calculated as trivalent, with its 4f electrons held in the core, so their moment and levels are left out. Its PAW file is pslibrary's, regenerated with an added f projector that was set by agreement with VASP.", "In our tests on ten oxides and oxychlorides of divalent Cu, the gap in r²SCAN with a U missed measured ones by 0.4 eV on average, and was from 1.0 too narrow to 0.4 too wide.", "r²SCAN+U can choose the wrong magnetic order, or give one to a crystal that really has none."], "caution": "The crystal's structure or ground state is in some doubt; see the notes after the results.", "structure": {"cell": {"a": 5.244, "b": 12.771, "c": 5.489}, "sites": [["Nd", "8f", 0, 0.1385, 0.4847], ["Cu", "4a", 0, 0, 0], ["O", "8e", 0.25, 0.4849, 0.25], ["O", "8f", 0, 0.1853, 0.0653]], "relaxed_in": "r²SCAN+U (U = 3 eV on Cu)", "starting_structure": "a calculated one from the Materials Project"}, "values": {"filled_shells": {"Nd 5d": {"electrons_per_atom": 1.3, "centre_eV": -3.12, "lower_mark_eV": -5.1, "upper_mark_eV": -1.7}, "Cu 3d": {"electrons_per_atom": 9.2, "centre_eV": -3.55, "lower_mark_eV": -5.7, "upper_mark_eV": -1.2}, "O 2p": {"electrons_per_atom": 5.0, "centre_eV": -2.73, "lower_mark_eV": -5.3, "upper_mark_eV": -1.1}}, "shares_within_0.3_eV_of_the_valence_band_top_percent": {"O 2p": 61, "Cu 3d": 31, "Nd 5d": 2, "the rest": 5}, "shares_within_0.3_eV_of_the_conduction_band_bottom_percent": {"Cu 3d": 65, "O 2p": 23, "Nd 5d": 1, "the rest": 11}, "shares_of_the_highest_filled_state_percent": {"O 2p": 74, "Cu 3d": 23, "the rest": 3}, "shares_of_the_lowest_empty_state_percent": {"Cu 3d": 66, "O 2p": 20, "Nd 5d": 1, "the rest": 12}}, "ground_state": {"method": "r²SCAN+U", "program": "our DFT code", "energy_above_hull_meV_per_atom": 43, "magnetic_order_without_4f_moments": "antiferromagnetic"}, "notes_on_the_results": {"notes": ["The remaining notes are on the crystal's structure and ground state.", "The crystal lies 43 meV per atom above another structure of this formula, a measured one (COD 2101454) in space group I4/mmm.", "The electrons with a U may settle in several states, and this is the lowest that a search found in this cell."]}, "run_times": {"this_property": ["Our DFT code, r²SCAN+U single point with density of states (14 atoms, 5×5×5 k-mesh, 1,440-point k-mesh for the density of states, spin-polarised): 73 s on 16 vCPUs (AMD EPYC)."]}}